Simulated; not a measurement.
{"title": "Later ligand exchange, on amorphous Ta₂O₅ with 4.7 OH per nm²: first TaCl₅ binds at O–H and loses Cl as HCl; and in this step the grafted group loses Cl as HCl to another O–H", "sort": "later ligand exchange", "process": "Steps of this sort occur in a precursor's half-cycle of atomic layer deposition. These molecules and this surface are one of many combinations that were calculated for comparison, and need not be a working process.", "equation": "O–H* + O–TaCl₄* → (O)₂TaCl₃* + HCl", "notation": "A star marks what is bound to the surface. The atoms before a grafted atom count the surface's hydrogens that its ligands have taken, and it may be bonded to more.", "surface": "amorphous Ta₂O₅ with 4.7 OH per nm², carrying the product of O–H* + TaCl₅ → O–TaCl₄* + HCl. Its Ta atom is bonded to one O of the face's own. Beyond those equations, a proton has moved between the face's own groups, making an OH₂ bonded to one Ta", "molecules": ["TaCl₅, tantalum pentachloride", "HCl, hydrogen chloride"], "series": [{"series": "on several surfaces: first TaCl₅ binds at X–H and loses Cl as HCl; and in this step the grafted group loses Cl as HCl to another X–H", "what_changes": "the surface", "here": "amorphous Ta₂O₅ with 4.7 OH per nm²"}, {"series": "on amorphous Ta₂O₅ with 4.7 OH per nm²: first TaL₅ binds at O–H and loses L as HL; and in this step the grafted group loses L as HL to another O–H", "what_changes": "the ligand L", "here": "Cl"}, {"series": "on amorphous Ta₂O₅ with 4.7 OH per nm²: TaCl₅ loses one Cl after another, the first as it arrives from the gas", "what_changes": "the number of ligands already lost", "here": 1}], "method": {"slab": "The slab was cut from a glass that the learned potential PET-MAD-S 1.6 quenched from the melt, and that r²SCAN+rVV10 relaxed to zero stress. Its lower part is held, and carries three split water molecules. That potential placed the water, and annealed the slab, and r²SCAN+rVV10 then chose among several forms. This is one patch of 1.3 nm² of one glass, whose sites differ from each other and from other patches'. For this record DFT relaxed all but the 49 held atoms of the slab's 106 (Ta₂₅H₁₁O₆₆Cl₄), in a periodic cell of 11.13 by 11.42 Å at 92° (1.27 nm²) that is 27.5 Å high.", "dft": "Plane-wave PAW DFT in our DFT code, with a cutoff of 540 eV (around which the plane waves fade out), the Γ point alone, Gaussian smearing of 0.01 eV and a dipole correction. Each gas is one molecule in a box, at the same cutoff. Structures were converged on r²SCAN+rVV10's own forces, to 0.03 eV/Å unless a doubt says otherwise, by our optimiser, in which a learned potential only chooses the next point. Each energy is then a single point with a search for lower electronic states, magnetic ones included. The values in HSE06-D3(BJ), rev-vdW-DF2, RPBE and ωB97M-V are such single points on r²SCAN+rVV10's structures, and not those methods' own minima or saddles. RPBE has no dispersion term, so can put a state that dispersion binds, as it does a large adsorbed molecule, far too high.", "search": "Paths were searched with the potential PET-MAD (PET-MAD-S 1.6, learned from r²SCAN without spin), with D3(BJ) added. From 18 choices of reacting atoms it relaxed 224 poses with the bonds half made, tried to climb from 32 of them to saddles, and drove the bonds from 20 other starts, and found 38 paths, repeats included. The choices were of these sorts: at an OH₂ bonded to one Ta, with that group's own hydrogen; at an OH bonded to one Ta, with that group's own hydrogen; at an O atom bonded to two Ta, with the proton of a neighbour, an OH bonded to one Ta; at an O atom bonded to two Ta, with the proton of a neighbour, an OH₂ bonded to one Ta. A second learned potential made 164 further searches for saddles. 9 of the lowest paths were then tried in DFT. The record gives one that runs downhill from the gas if there is one, and otherwise the lowest, preferring those without side reactions. Each saddle has a negative curvature in DFT, and was followed down on both sides. A lower path, or another reaction altogether, may exist.", "zero_point_terms": "They are harmonic, from the vibrations of 9 atoms at and around the reacting bonds, with all the others held. Each is for r²SCAN+rVV10's own states, and needn't suit a method whose value is between others.", "warnings": "The optimiser's points go through the program's interface for dynamics, which can warn of a trajectory's energy whenever the search jumps to an unrelated structure. A real change of electronic state at a given structure shows against its single point, and is then listed as a doubt."}, "known_errors": ["This sort of step missed our check against measurements. Against 4 measured apparent activation energies, of silanes with silica's OH and of water with Al–CH₃, with zero-point terms added, r²SCAN+rVV10 was off by 0.27 eV on average (31% of their mean size), and too low in 2. On the same structures the error was 0.26 eV (30%) in HSE06-D3(BJ), 0.28 eV (33%) in rev-vdW-DF2, 0.48 eV (56%) in RPBE. Of 5 differences over 0.3 eV between those cases, r²SCAN+rVV10 had the right sign in 3, and was off by 0.45 eV (55%) on average. One reference was measured in supercritical CO₂, and one is our slope through two measured rates. No barrier of a metal precursor, or on a nitride, was checked. As a rough test of energies, one molecule's ligand exchanges in r²SCAN+rVV10 released this share of a whole cycle's measured heat, which includes the film's condensation: 72% for Al₂O₃.", "In 97 random steps of this kind, searched with one potential, a second search with twice the tries found a path more than 0.1 eV lower, or one with no barrier, in 16, where barriers averaged 0.9 eV. Three slower ones hadn't ended, and neither search can find a mechanism that wasn't among its routes.", "On our structures, mostly of non-metals, VASP's single points repeated 133 of r²SCAN+rVV10's barriers to 0.008 eV on average (1% of their mean size), and 159 reaction energies to 0.012 eV (1%). A finer k-mesh moved such values by under 0.01 eV on average (under 1%), and by 0.17 eV at most.", "Energies are electronic ones, extrapolated to no smearing, with no zero-point, thermal or entropy terms and no spin–orbit coupling. They hold for this slab and coverage, and the slab's size wasn't varied for this case."], "doubts": ["Some of these results are doubtful; see the notes after them."], "reacting_bonds": {"site_and_mechanism": "at an OH bonded to one Ta, with that group's own hydrogen", "bonds_to_form": ["H95–Cl105", "Ta102–O94"], "bonds_to_break": ["O94–H95"], "bonds_free_to_break_or_stay": ["Ta102–Cl105"]}, "outcome": "One saddle was found on the path.", "values": [{"quantity": "barrier", "definition": "The energy of the saddle less that of the surface before the step. The path itself starts 0.15 eV above the latter, and no barrier between those two was calculated.", "eV": {"r²SCAN+rVV10": 0.68, "HSE06-D3(BJ)": 0.86, "rev-vdW-DF2": 0.66, "RPBE": 0.8, "ωB97M-V": 0.81}, "agreement": "The slab's 4 methods with dispersion span 0.20 eV, or 29% of r²SCAN+rVV10's value.", "zero_point_term_to_add_eV": {"r²SCAN+rVV10": -0.13}}, {"quantity": "reverse barrier", "definition": "The energy of the saddle less that of the path's end.", "eV": {"r²SCAN+rVV10": 0.2, "HSE06-D3(BJ)": 0.22, "rev-vdW-DF2": 0.21, "RPBE": 0.3, "ωB97M-V": 0.36}, "agreement": "The slab's 4 methods with dispersion span 0.16 eV, or 80% of r²SCAN+rVV10's value.", "zero_point_term_to_add_eV": {"r²SCAN+rVV10": -0.05}}, {"quantity": "reaction energy", "definition": "The energy of the products apart less that of the surface before the step. It's negative where the step releases energy. The surface after was relaxed from this path's end, and may not be in its lowest form.", "eV": {"r²SCAN+rVV10": 0.47, "HSE06-D3(BJ)": 0.55, "rev-vdW-DF2": 0.49, "RPBE": 0.5, "ωB97M-V": 0.43}, "agreement": "The slab's 4 methods with dispersion agree on the sign, and span 0.12 eV, or 26% of r²SCAN+rVV10's value. RPBE, without dispersion, has the same sign as r²SCAN+rVV10.", "zero_point_term_to_add_eV": {"r²SCAN+rVV10": -0.11}}, {"quantity": "reaction energy before anything leaves", "definition": "The energy of the path's end less that of the surface before the step.", "eV": {"r²SCAN+rVV10": 0.48, "HSE06-D3(BJ)": 0.64, "rev-vdW-DF2": 0.46, "RPBE": 0.5, "ωB97M-V": 0.45}, "agreement": "The slab's 4 methods with dispersion agree on the sign, and span 0.19 eV, or 40% of r²SCAN+rVV10's value. RPBE, without dispersion, has the same sign as r²SCAN+rVV10.", "zero_point_term_to_add_eV": {"r²SCAN+rVV10": -0.08}}, {"quantity": "desorption energy of what leaves", "definition": "The energy of the products apart less that of the path's end. It includes the surface's relaxation afterwards, and no barrier to it was searched for.", "eV": {"r²SCAN+rVV10": -0.01, "HSE06-D3(BJ)": -0.09, "rev-vdW-DF2": 0.03, "RPBE": 0.0, "ωB97M-V": -0.02}, "agreement": "The slab's 4 methods with dispersion lie on both sides of zero, and span 0.12 eV.", "zero_point_term_to_add_eV": {"r²SCAN+rVV10": -0.04}}], "rate_constants": {"about": "log₁₀ of rates in s⁻¹ over one saddle at one site, by harmonic transition-state theory. Each takes its method's energies, and r²SCAN+rVV10's quantum vibrations of the atoms that the zero-point terms cover, with those under 50 cm⁻¹ raised to that. The spread is that of the methods with dispersion. It isn't the whole error, since tunnelling, other paths, anharmonic motion and the other atoms' entropy are left out. None is given where a barrier is too low for the theory, or from a molecule that the method binds by under 3kT. They haven't been checked against measurements, and aren't rates of growth or etching.", "tables": [{"of": "From the surface before the step over the saddle.", "rates": [{"celsius": 100, "log10_per_second": {"r²SCAN+rVV10": 4.9, "HSE06-D3(BJ)": 2.4, "rev-vdW-DF2": 5.1, "RPBE": 3.2, "ωB97M-V": 3.1}, "spread_in_decades": 2.7}, {"celsius": 200, "log10_per_second": {"r²SCAN+rVV10": 6.4, "HSE06-D3(BJ)": 4.5, "rev-vdW-DF2": 6.6, "RPBE": 5.1, "ωB97M-V": 5.0}, "spread_in_decades": 2.1}, {"celsius": 300, "log10_per_second": {"r²SCAN+rVV10": 7.4, "HSE06-D3(BJ)": 5.9, "rev-vdW-DF2": 7.6, "RPBE": 6.4, "ωB97M-V": 6.3}, "spread_in_decades": 1.7}, {"celsius": 400, "log10_per_second": {"r²SCAN+rVV10": 8.2, "HSE06-D3(BJ)": 6.8, "rev-vdW-DF2": 8.3, "RPBE": 7.2, "ωB97M-V": 7.2}, "spread_in_decades": 1.5}]}]}, "notes": ["A separate search over sites and conformers found no product of this equation alone that lies more than 0.05 eV below this path's."], "states": {"about": "All of these are r²SCAN+rVV10's, unless a key names another method. An atom's number is its place in the cell, and a bonded neighbour is any atom within about 1.3 times the sum of the covalent radii, which at a saddle can be a mere contact. Energies count from the surface before the step, with any arriving gas far away. An imaginary wavenumber is from DFT's curvature along a direction that the optimiser's model gave, so its size is a lower limit. Stiff vibrations are the harmonic ones above 1300 cm⁻¹, of the atoms around the reacting bonds alone. A slab's gap and edges are those of the whole thin slab at its k-points, surface states and underside included, so they aren't the material's own. Where a molecule has no bound empty level, its LUMO is a state of its box. The dipole is the whole cell's, and is positive where its positive end is on top.", "in_order": [{"state": "the surface before the step", "is": "a minimum", "energy_eV": 0.0, "lengths_Å": {"H95–Cl105": 3.77, "Ta102–O94": 4.52, "O94–H95": 0.97, "Ta102–Cl105": 2.36}, "stiff_vibrations_per_cm": [3709], "bonded_neighbours_Å": {"O94": "H95 0.97, Ta77 1.88", "H95": "O94 0.97", "Ta102": "O100 1.77, Cl104 2.30, Cl106 2.34, Cl105 2.36, Cl103 2.39", "Cl105": "Ta102 2.36"}, "bader_charges_e": {"O94": -1.19, "H95": 0.62, "Ta102": 2.67, "Cl105": -0.6}, "gap_eV": {"r²SCAN+rVV10": 3.44, "HSE06-D3(BJ)": 4.54}, "band_edges_from_the_vacuum_eV": {"r²SCAN+rVV10": {"highest_filled": -7.69, "lowest_empty": -4.24}, "HSE06-D3(BJ)": {"highest_filled": -8.47, "lowest_empty": -3.94}}, "dipole_e_Å": -0.33}, {"state": "the path's start", "is": "a minimum", "energy_eV": 0.15, "lengths_Å": {"H95–Cl105": 2.45, "Ta102–O94": 2.21, "O94–H95": 0.97, "Ta102–Cl105": 2.37}}, {"state": "the saddle", "is": "a saddle", "energy_eV": 0.68, "lengths_Å": {"H95–Cl105": 1.47, "Ta102–O94": 2.03, "O94–H95": 1.31, "Ta102–Cl105": 2.74}, "angles_deg": {"O94–H95–Cl105": 147, "Ta102–Cl105–H95": 60, "H95–O94–Ta102": 87, "Cl105–Ta102–O94": 66}, "imaginary_wavenumber_per_cm": 565, "stiff_vibrations_per_cm": [1392], "bonded_neighbours_Å": {"O94": "Ta77 1.96, Ta102 2.03", "H95": "Cl105 1.47", "Ta102": "O100 1.82, O94 2.03, Cl104 2.29, Cl106 2.32, Cl103 2.41, Cl105 2.74", "Cl105": "H95 1.47, Ta102 2.74"}, "bader_charges_e": {"O94": -1.22, "H95": 0.5, "Ta102": 2.78, "Cl105": -0.54}, "gap_eV": {"r²SCAN+rVV10": 3.56, "HSE06-D3(BJ)": 4.52}, "dipole_e_Å": -0.79}, {"state": "the path's end", "is": "a minimum", "energy_eV": 0.48, "lengths_Å": {"H95–Cl105": 1.28, "Ta102–O94": 1.92, "O94–H95": 2.54, "Ta102–Cl105": 2.96}, "stiff_vibrations_per_cm": [2913], "bonded_neighbours_Å": {"O94": "Ta102 1.92, Ta77 1.93", "H95": "Cl105 1.28", "Ta102": "O100 1.81, O94 1.92, Cl106 2.33, Cl104 2.34, Cl103 2.41, Cl105 2.96", "Cl105": "H95 1.28, Ta102 2.96"}, "bader_charges_e": {"O94": -1.19, "H95": 0.33, "Ta102": 2.78, "Cl105": -0.29}, "gap_eV": {"r²SCAN+rVV10": 3.49, "HSE06-D3(BJ)": 4.44}, "dipole_e_Å": -0.51, "other_bonds_since_the_reactants": "Ta62–O84 formed"}, {"state": "the surface after the step", "is": "a minimum", "lengths_Å": {"Ta102–O94": 1.94}, "bonded_neighbours_Å": {"O94": "Ta77 1.91, Ta102 1.94", "Ta102": "O100 1.92, O94 1.94, O84 2.15, Cl104 2.30, Cl106 2.35, Cl103 2.43"}, "bader_charges_e": {"O94": -1.14, "Ta102": 2.81}, "gap_eV": {"r²SCAN+rVV10": 3.25, "HSE06-D3(BJ)": 4.17}, "band_edges_from_the_vacuum_eV": {"r²SCAN+rVV10": {"highest_filled": -7.71, "lowest_empty": -4.46}, "HSE06-D3(BJ)": {"highest_filled": -8.32, "lowest_empty": -4.15}}, "dipole_e_Å": -0.76, "other_bonds_since_the_reactants": "O84–Ta102 formed"}, {"state": "the leaving gas", "is": "a molecule of HCl", "lengths_Å": {"H95–Cl105": 1.28}, "stiff_vibrations_per_cm": [2967], "bonded_neighbours_Å": {"H95": "Cl105 1.28", "Cl105": "H95 1.28"}, "bader_charges_e": {"H95": 0.29, "Cl105": -0.29}, "homo_lumo_gap_eV": {"r²SCAN+rVV10": 7.77, "HSE06-D3(BJ)": 8.29}}]}, "structures": {"about": "Positions in Å of the reacting groups and the atoms that hold them, with the vacuum along +z. The slab is periodic in its plane, so two bonded atoms may be printed a cell apart. The minima and saddles are r²SCAN+rVV10's.", "the path's start": "Ta77 6.58 0.27 15.82; O94 6.16 -0.35 17.73; H95 6.49 0.21 18.45; O100 4.66 -2.72 17.11; Ta102 5.36 -2.13 18.76; Cl103 7.47 -3.12 18.14; Cl104 4.70 -3.94 19.99; Cl105 6.46 -1.04 20.56; Cl106 3.45 -0.85 19.10", "the saddle": "Ta77 6.57 0.29 15.92; O94 6.17 -0.35 17.73; H95 6.59 -0.01 18.92; O100 4.58 -2.82 17.14; Ta102 5.33 -1.98 18.58; Cl103 7.48 -3.01 18.23; Cl104 4.92 -3.42 20.32; Cl105 6.66 -0.37 20.35; Cl106 3.46 -0.67 19.02", "the path's end": "Ta77 6.58 0.29 15.95; O94 6.16 -0.38 17.70; H95 7.08 0.50 19.91; O100 4.62 -2.79 17.14; Ta102 5.39 -1.92 18.54; Cl103 7.57 -2.93 18.30; Cl104 5.05 -3.36 20.35; Cl105 6.74 -0.44 20.72; Cl106 3.56 -0.63 19.16"}, "notes_on_the_results": {"doubts": ["What leaves is still bonded at the path's end (Ta102–Cl105), yet its leaving costs little or nothing. The surface's rearrangement afterwards probably hides that cost, so the desorption energy and the largest rise may be far too low.", "The step draws O100 and O94, which are to hold Ta102, from 4.2 to 3.7 Å apart. Its energies include any strain of that, and may be far lower at a closer pair."]}, "run_times": ["search for the lowest product with the learned potential PET-MAD and D3(BJ), 2 runs (106 to 108 atoms): 480 to 687 s each on 16 vCPUs (AMD EPYC).", "first guesses at the step's saddles with the learned potential PET-MAD and D3(BJ), 2 runs (106 to 108 atoms): 530 to 618 s each on 16 vCPUs (AMD EPYC).", "relaxations with a learned potential, and not DFT, 2 runs (104 to 106 atoms): 19 to 34 s each on one shared H100.", "checks of the proposed structures with the learned potential PET-MAD and D3(BJ), 3 runs (106 to 108 atoms): 46 to 288 s each on 8 vCPUs (AMD EPYC, Intel Xeon).", "r²SCAN+rVV10 relaxation in our DFT code, with the learned potential PET-MAD choosing the steps, 11 runs (102 to 106 atoms): 56 to 306 s each on 16 vCPUs (AMD EPYC, Intel Xeon).", "r²SCAN+rVV10 single point in our DFT code, with a search for lower electronic states, 14 runs (102 to 106 atoms): 82 to 303 s each on 16 vCPUs (AMD EPYC, AMD EPYC 9755, Intel Xeon, Intel Xeon 6975P-C, Intel Xeon Platinum 8259CL).", "r²SCAN+rVV10 relaxation of a molecule in our DFT code, with the learned potential PET-MAD choosing the steps, 2 runs (2 to 6 atoms): 12 to 15 s each on 8 vCPUs (AMD EPYC).", "r²SCAN+rVV10 single point of a molecule in our DFT code, with a search for lower electronic states, 2 runs (2 to 6 atoms): 19 to 27 s each on 8 vCPUs (AMD EPYC, AMD EPYC 9755).", "search for the step's paths with the learned potential PET-MAD and D3(BJ) (106 atoms): 3,675 s on 16 vCPUs (Intel Xeon).", "searches for saddles and their ends with a learned potential, and not DFT, 3 runs (106 atoms): 33 to 423 s each on one shared H100.", "turning groups about their bonds, with no energies: 2 s on 4 vCPUs (Intel Xeon).", "r²SCAN+rVV10 search for saddles and their ends in our DFT code, with the learned potential PET-MAD choosing the steps (106 atoms): 1,979 s on 16 vCPUs (Intel Xeon).", "rev-vdW-DF2 single point of a molecule in our DFT code, with a search for lower electronic states (2 atoms): 22 s on 8 vCPUs (Intel Xeon).", "RPBE single point of a molecule in our DFT code, with a search for lower electronic states (2 atoms): 7 s on 8 vCPUs (AMD EPYC 9755).", "HSE06-D3(BJ) single point of a molecule in our DFT code, with a search for lower electronic states (2 atoms): 18 s on 8 vCPUs (AMD EPYC 9755).", "ωB97M-V single point of a molecule in our DFT code, with a search for lower electronic states (2 atoms): 60 s on 8 vCPUs (Intel Xeon).", "rev-vdW-DF2 single point in our DFT code, with a search for lower electronic states (106 atoms): 92 s on 16 vCPUs (AMD EPYC 9755).", "RPBE single point in our DFT code, with a search for lower electronic states (106 atoms): 76 s on 16 vCPUs (Intel Xeon).", "HSE06-D3(BJ) single point in our DFT code, with a search for lower electronic states (106 atoms): 19 s on one H100.", "ωB97M-V single point in our DFT code, with a search for lower electronic states (106 atoms): 44 s on one H100.", "rev-vdW-DF2 single points on 3 structures in our DFT code, with a search for lower electronic states (106 atoms): 445 s on 16 vCPUs (Intel Xeon Platinum 8259CL).", "RPBE single points on 3 structures in our DFT code, with a search for lower electronic states (106 atoms): 188 s on 16 vCPUs (Intel Xeon).", "HSE06-D3(BJ) single points on 3 structures in our DFT code, with a search for lower electronic states (106 atoms): 55 s on one H100.", "ωB97M-V single points on 3 structures in our DFT code, with a search for lower electronic states (106 atoms): 125 s on one H100.", "r²SCAN+rVV10 force constants by finite differences in our DFT code, 4 runs (104 to 106 atoms): 521 to 1,885 s each on 16 vCPUs (AMD EPYC, Intel Xeon).", "r²SCAN+rVV10 force constants by finite differences in our DFT code (2 atoms): 49 s on 8 vCPUs (Intel Xeon)."]}